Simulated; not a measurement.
{"formula": "Sr5Al5Sb", "space_group": "P-6m2", "property": "optical response and colour of a metal", "method": {"name": "r²SCAN", "program": "dft", "known_error": "In our tests on 21 metals, its reflectance near 633 nm missed the measured one by 4 percentage points in the median, but by 19 to 28 in copper, TiN and AuAl₂, and in an earlier test by 38 in VN."}, "notes": ["The spectrum is that of independent particles, without local fields or spin–orbit coupling. The free electrons' damping isn't calculated, but taken as 0.1 eV. The transitions between bands are smeared by 0.1 eV, and their lifetimes, which would smooth peaks and dips, are left out.", "A reflectance is a flat surface's at normal incidence, and the colour is that of its mirror reflection in daylight. They and ε are means over polarisations. The film is free-standing and has that mean ε, and the sunlight is AM1.5G. The sphere is far smaller than the wavelength, and a value for a range is a mean over photon energy. The dip is the lowest clear local minimum from 390 to 750 nm, and its place is only rough."], "caution": "Some of these results are doubtful; see the notes after them.", "structure": {"cell": {"a": 5.818, "c": 10.802}, "sites": [["Sr", "1a", 0, 0, 0], ["Sr", "2h", "1/3", "2/3", 0.3259], ["Sr", "2i", "2/3", "1/3", 0.2089], ["Al", "2g", 0, 0, 0.3077], ["Al", "3k", 0.8267, 0.1733, 0.5], ["Sb", "1c", "1/3", "2/3", 0]], "relaxed_in": "r²SCAN", "starting_structure": "a calculated one, made by putting other elements into a structure from the Materials Project or the Crystallography Open Database and relaxing it with the learned potential PET-OMat"}, "values": {"unscreened_plasma_energy_of_free_electrons_eV": null, "polarisation_of_plasmon_and_onset": "none, as they are those of the mean ε", "lowest_plasmon_eV": null, "interband_onset_eV": null, "reflectance_percent": {"450 nm": 51, "550 nm": 46, "633 nm": 55, "650 nm": 56}, "permittivity_at_633_nm": {"ε1": -1.9, "ε2": 20}, "dip_in_reflectance": {"wavelength_nm": 540, "reflectance_percent": 46}, "interband_ε2": {"0.5 eV": 27, "0.75 eV": 23, "1 eV": 28, "1.25 eV": 27, "1.5 eV": 28, "2 eV": 19, "3 eV": 14, "5 eV": 4.9}, "plasmonic_quality_−ε1/ε2_at_633_nm": 0.1, "colour_CIELAB": {"L*": 75, "a*": 6, "b*": -1, "C*": 6}, "sunlight_absorbed_by_an_opaque_piece_percent": 47, "daylight_through_a_10_nm_film_percent": 28, "width_of_hyperbolic_range_eV": 0.0, "absorption_of_a_small_sphere_in_water_um2_per_um3": {"400 to 700 nm": 16, "700 to 1350 nm": 4.1}, "mean_interband_ε2_from_800_to_2500_nm": 26}, "ground_state": {"method": "r²SCAN", "program": "dft", "energy_above_hull_meV_per_atom": 18, "magnetic_order": "none"}, "notes_on_the_results": {"notes": ["In this method it is a semimetal, whose few free carriers depend on how the Fermi level is smeared. Their plasma energy comes out about 0.7 eV, which is too rough to count as a value, and the plasmon gets none either.", "Up to 8 eV, the mean ε₂ of the transitions between bands has a local peak of 29 at 1.4 eV. It is already over 1 at 0.3 eV, the lowest energy that is looked at, so no onset is given.", "At 633 nm, depending on the polarisation, it reflects 54% across c and 59% along c, a contrast of 5 points.", "The absorption of a small sphere of it in water has no strong, clear peak between 0.5 and 5 eV, but rises to 108 μm² per μm³ by 5 eV. The sphere's plasmon needs ε₁ near −3.5 and a small ε₂.", "From 2.48 eV to 2.71 eV, ε₁ is negative for one polarisation and positive for another. But to count as hyperbolic it has to be larger in size than ε₂ in both, and no such range is 0.05 eV wide. Within that stretch it comes nearest at 2.54 eV, where ε is 2.3 + 15i across c and −3.1 + 19i along c.", "The remaining notes are on the crystal's structure and ground state.", "The ground state's bands, in r²SCAN, touch or overlap only slightly, and that functional can close a real gap."]}, "run_times": {"this_property": ["r²SCAN single point with independent-particle optics (11 atoms, 256 k-points, 111 empty bands, k·p interpolation between the k-points): 60 min on 4 vCPUs (AMD EPYC)."]}}